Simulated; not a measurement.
{"formula": "Hf6Co5Ir", "space_group": "Immm", "property": "magnetocrystalline anisotropy and orbital moments", "method": {"name": "r²SCAN with spin–orbit coupling, in the projected form, by second variation, summed by tetrahedra", "program": "dft", "known_error": "On 20 ferromagnetic metals in our tests, given their measured structures and orders, it had the measured easy direction for 16 and the anisotropy constant within a factor of two for 10, but another order can reverse its sign. r²SCAN has no unique form for spins that can tilt. On 60 random magnets with small cells, in the DFT code but with smearing, older PAW data and coarser k-meshes, the spin–orbit part in its multicollinear form, which we trust less, differed from the projected form's by a median of 21%, and had the other sign for 6. In the projected form, second variation came within 10% of self-consistent runs for 56 of the 58 of those that had both."}, "notes": ["The anisotropy field is 2K/M, the magnetic hardness is √(K/μ₀M²), and the bound on the energy product is for a coercivity as large as that field.", "With so heavy an element, second variation can be a third off a self-consistent result.", "The anisotropy is for 0 K, and includes the dipolar energy. We haven't tested the orbital moments against measurements.", "An element's sites are numbered as they come in the structure.", "The remaining notes are on the crystal's structure and ground state.", "r²SCAN can give a metal moments that are too large, or that the real one lacks, and can choose the wrong order."], "structure": {"cell": {"a": 4.509, "b": 6.386, "c": 13.532}, "sites": [["Hf", "4g", 0, 0.245, 0], ["Hf", "8l", 0, 0.2525, 0.3313], ["Co", "2b", 0, 0.5, 0.5], ["Co", "4i", 0, 0, 0.1656], ["Co", "4j", 0.5, 0, 0.334], ["Ir", "2c", 0.5, 0.5, 0]], "relaxed_in": "r²SCAN", "starting_structure": "a calculated one from the Alexandria database"}, "values": {"anisotropy_constant_MJ_per_m3": 0.82, "anisotropy_energy_meV_per_magnetic_atom": 0.2, "easy_axis": "c", "hard_axis": "b", "direction_is_clear_of_the_k_point_error": true, "anisotropy_field_T": 6.0, "magnetic_hardness_parameter": 2.94, "bound_on_the_energy_product_kJ_per_m3": 24, "spin_magnetisation_T": 0.35, "orbital_moments_μB": {"spins along c": {"Hf1": -0.025, "Hf2": -0.008, "Co1": 0.065, "Co2": 0.07, "Co3": 0.067, "Ir": 0.04}, "spins along a": {"Hf1": -0.007, "Hf2": -0.016, "Co1": 0.06, "Co2": 0.071, "Co3": 0.069, "Ir": 0.038}}}, "ground_state": {"method": "r²SCAN", "program": "dft", "energy_above_hull_meV_per_atom": 0, "magnetic_order": "ferromagnetic"}, "notes_on_the_results": {"notes": ["Spin–orbit coupling is added to the collinear state by second variation. In r²SCAN the spin moments within atomic spheres are Hf1 −0.11, Hf2 −0.13, Co1 1.52, Co2 1.51, Co3 1.53, Ir 0.22 μB.", "The easiest direction is c. Spins along a cost 0.201 meV per magnetic atom more, and along b, the hardest, 0.233. The barrier between the first two is K = 0.82 MJ/m³, to within about 0.09 from the k-points and how they are summed.", "In meV per magnetic atom, the energy along a less that along c is made of +0.179 from spin–orbit coupling in second variation with smearing, +0.022 from removing the smearing and +0.000 from the dipolar fields between the atoms (without a sample's shape). Half the change in each element's spin–orbit energy is Hf +0.031, Co −0.011, Ir +0.134. That splits what two elements cause together equally between them, and would add up to the first part if second order were exact.", "Orbital moments are means over a site's atoms, projected on orthogonalised (Löwdin) atomic orbitals, in second variation, and positive where parallel to the atom's spin.", "The dipolar part is summed over the spin density of the run without spin–orbit coupling. It leaves out each atom's field on itself, taking an atom to be all the points that lie nearest to it.", "In its projected form, r²SCAN sees the spin density only along the direction that is being tested, so a tilt of the spins away from that direction has no exchange field.", "The finest k-mesh has 6,561 points. The directions' energies are summed on it by tetrahedra, which have no smearing but converge more slowly with the k-mesh. The density, the spin and orbital moments and the elements' shares have a Gaussian smearing of 0.1 eV. The PAW data and the cutoff, of 627 eV, are the defaults of the DFT code."]}, "run_times": {"this_property": ["r²SCAN single point (12 atoms, 243 k-points, spin-polarised): 41 s on 8 vCPUs (Intel Xeon).", "NumPy and SciPy, dipolar sum over the spin density: 5 s on 8 vCPUs (Intel Xeon).", "r²SCAN single point with force-theorem magnetic anisotropy, continued from the converged state, 2 runs (12 atoms, 243 k-points, spin-polarised): 6.3 min (1,944-point k-mesh for the non-self-consistent bands) and 15 min (6,561-point k-mesh for the non-self-consistent bands) on 8 vCPUs (Intel Xeon).", "Together these used 2.9 vCPU-hours."]}}